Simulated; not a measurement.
{"formula": "Nb2MnRu", "space_group": "Fm-3m", "property": "Bader charges", "method": {"name": "r²SCAN, with Bader's analysis of the density", "program": "our DFT code", "known_error": "In our tests on over 100 crystals, our DFT code's and VASP's mean charges of an element differed by 0.01 e in the median, and by about 0.3 e at most, in perchlorates, where our DFT code's match a calculation with all the electrons."}, "notes": ["A Bader charge is not an oxidation state: in a salt it's usually smaller, and in an alloy it also counts how the atoms share the space.", "Our own script averages the atoms' charges, and gives any maximum of the density on a bond between two like atoms of a non-metal or metalloid to those atoms.", "The remaining notes are on the crystal's structure and ground state.", "r²SCAN can give a metal moments that are too large, or that the real one lacks, and can choose the wrong order."], "caution": "Some of these results are doubtful; see the notes after them.", "structure": {"cell": {"a": 6.246}, "sites": [["Nb", "8c", 0.25, 0.25, 0.25], ["Mn", "4a", 0, 0, 0], ["Ru", "4b", 0.5, 0.5, 0.5]], "relaxed_in": "r²SCAN", "starting_structure": "a calculated one from the Alexandria database"}, "values": {"mean_charges_e": null}, "ground_state": {"method": "r²SCAN", "program": "our DFT code", "energy_above_hull_meV_per_atom": 121, "magnetic_order": "antiferromagnetic"}, "notes_on_the_results": {"notes": ["A run for this analysis departs from the ground state's: a moment differs by 1.18 μB. So one of the two isn't converged, or they are in different states. For that reason its figures, which follow, don't count as the crystal's values.", "Bader charges, in e, as each element's mean: Nb +0.96, Mn −0.47 and Ru −1.45.", "The atoms' regions have mean volumes, in Å³, of: Nb 13.9, Mn 14.0 and Ru 19.2.", "The remaining notes are on the crystal's structure and ground state.", "In its magnetic order, a distortion strains the crystal by up to 0.7%, which is averaged out in the structure that is given."]}, "run_times": {"this_property": ["Our DFT code, r²SCAN single point with Bader charges (8 atoms, 1,728 k-points, spin-polarised): 78 s on 16 vCPUs (Intel Xeon)."]}}